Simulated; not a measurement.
{"formula": "Ca2ZnN2", "space_group": "C2/m", "property": "spin–orbit splittings at the band edges", "method": {"name": "r²SCAN with spin–orbit coupling", "program": "dft", "known_error": "In our tests on 11 semiconductors with no atom heavier than tellurium, r²SCAN's split-off energies were typically 5% under the measured ones (in Carrier and Wei, arXiv:cond-mat/0403409), while its gaps are usually too narrow, and its spin splittings have had only one test against measurement (Sakano et al., arXiv:1205.3005)."}, "notes": ["The bands, and so the gap, were made self-consistent with spin–orbit coupling, with no atom moved.", "The crystal has an inversion, which with time reversal keeps every level twofold, so no band's spins are split."], "values": {"r²SCAN_gap_without_the_coupling_eV": 0.8, "r²SCAN_gap_with_the_coupling_eV": 0.8, "valence_top_at": "Γ", "conduction_bottom_at": "Γ", "valence_spin_splitting_meV": 0, "valence_spin_splitting_coefficient_α_eV_Å": 0, "conduction_spin_splitting_meV": 0, "conduction_spin_splitting_coefficient_α_eV_Å": 0}, "measured": ["Measured on Ca2ZnN2 (crystalline Ca2ZnN2, I4/mmm): band gap 1.6 eV (powder)."], "structure": {"cell": {"a": 11.145, "b": 4.897, "c": 7.097, "beta": 122.49}, "sites": [["Ca", "4i", 0.0483, 0, 0.2596], ["Ca", "4i", 0.333, 0, 0.9421], ["Zn", "4i", 0.3606, 0, 0.3704], ["N", "4i", 0.1794, 0, 0.0918], ["N", "4i", 0.4653, 0, 0.6912]], "relaxed_in": "r²SCAN", "starting_structure": "a calculated one from the Alexandria database"}, "ground_state": {"method": "r²SCAN", "program": "dft", "energy_above_hull_meV_per_atom": 100, "magnetic_order": "none"}, "notes_on_the_results": {"notes": ["Without the coupling, neither edge is a threefold level that lies clear of the other bands, so no split-off energy is given.", "The remaining notes are on the crystal's structure and ground state.", "The crystal lies 100 meV per atom above another structure of this formula, a measured one (COD 1005002) in space group I4/mmm.", "At its size, the gap in r²SCAN is typically 20 to 40% too narrow, by our tests, and can be under half the real one."]}, "run_times": {"this_property": ["r²SCAN+SOC single point with band energies (10 atoms, 96 k-points, with a search for the band edges over many further k-points): 17 s on 16 vCPUs (Intel Xeon)."]}}